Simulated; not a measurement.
{"formula": "Y2O3", "space_group": "P-3m1", "property": "spin–orbit splittings at the band edges", "method": {"name": "r²SCAN with spin–orbit coupling", "program": "dft", "known_error": "In our tests on 11 semiconductors with no atom heavier than tellurium, r²SCAN's split-off energies were typically 5% under the measured ones (in Carrier and Wei, arXiv:cond-mat/0403409), while its gaps are usually too narrow, and its spin splittings have had only one test against measurement (Sakano et al., arXiv:1205.3005)."}, "notes": ["The bands, and so the gap, were made self-consistent with spin–orbit coupling, with no atom moved.", "The crystal has an inversion, which with time reversal keeps every level twofold, so no band's spins are split.", "The remaining notes are on the crystal's structure and ground state.", "The gap in r²SCAN is typically 20 to 30% too narrow, by our tests."], "caution": "The crystal's structure or ground state is in some doubt; see the notes after the results.", "structure": {"cell": {"a": 3.655, "c": 5.847}, "sites": [["Y", "2d", "1/3", "2/3", 0.2492], ["O", "1a", 0, 0, 0], ["O", "2d", "1/3", "2/3", 0.6467]], "relaxed_in": "r²SCAN", "starting_structure": "a calculated one from the Open Quantum Materials Database"}, "values": {"r²SCAN_gap_without_the_coupling_eV": 4.69, "r²SCAN_gap_with_the_coupling_eV": 4.69, "valence_top_at": "Γ", "conduction_bottom_at": "K", "valence_spin_splitting_meV": 0, "valence_spin_splitting_coefficient_α_eV_Å": 0, "conduction_spin_splitting_meV": 0, "conduction_spin_splitting_coefficient_α_eV_Å": 0}, "measured": ["Measured on Y2O3 (bixbyite, Ia-3): band gap 5.5 eV.", "Measured on Y2O3 (Ia-3): band gap 5.6 eV (approximate value).", "Measured on Y2O3 (cubic, Ia-3): band gap 5.6 eV."], "ground_state": {"method": "r²SCAN", "program": "dft", "energy_above_hull_meV_per_atom": 55, "magnetic_order": "none"}, "notes_on_the_results": {"notes": ["Without the coupling, neither edge is a threefold level that lies clear of the other bands, so no split-off energy is given.", "The remaining notes are on the crystal's structure and ground state.", "The crystal lies 55 meV per atom above another structure of this formula, a measured one (COD 1513300) in space group Ia-3."]}, "run_times": {"this_property": ["r²SCAN+SOC single point with band energies (5 atoms, 196 k-points, with a search for the band edges): 12 s on 16 vCPUs (AMD EPYC)."]}}